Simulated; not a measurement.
{"formula": "Ca3Al3TaSi2O14", "space_group": "P321", "property": "Raman spectrum", "method": {"name": "harmonic modes at Γ, from force constants, Born charges and Raman tensors by perturbation theory in r²SCAN, with Placzek's formula for a powder's areas at 532 nm and 300 K, off resonance", "program": "The DFT code, with our own scripts for the modes, their symmetries and their areas", "known_error": "In our tests on 40 insulators, half of 110 measured Raman lines were met within 1.4%, and nine in ten within 7%; the line of largest area was the one that is measured strongest in 8 of 10 crystals (whose spectra we took from memory), and no efficiency was set against a measured one."}, "notes": ["Strongest means of largest area. Widths aren't calculated, and a narrow line may stand taller.", "Only a few kinds of bond are examined in naming a mode's motion, so it may also stretch others.", "Stability away from Γ wasn't calculated.", "The values leave out spin–orbit coupling.", "The remaining notes are on the crystal's structure and ground state.", "In a wide-gap oxide of Ti, V, Nb, Ta, Mo or W, the gap in r²SCAN is typically 0 to 15% below the measured edge of absorption, by our tests."], "caution": "Some of these results are doubtful; see the notes after them.", "values": {"lines_allowed_by_symmetry": 32, "strongest_line_cm-1": 592, "strongest_line_percent_of_area": 17, "strongest_line_efficiency_1e-9_per_cm_per_sr": 23, "total_efficiency_1e-9_per_cm_per_sr": 130, "lines": [{"frequency_cm-1": 101, "symmetry": "E", "area_percent_of_strongest": 9, "kinetic_energy_and_motion": "Ca 78%"}, {"frequency_cm-1": 144, "symmetry": "E", "area_percent_of_strongest": 13, "kinetic_energy_and_motion": "O 39%, Al 24%, Ta 22%"}, {"frequency_cm-1": 157, "symmetry": "E", "area_percent_of_strongest": 21, "kinetic_energy_and_motion": "Ca 47%, O 36%"}, {"frequency_cm-1": 180, "symmetry": "E", "area_percent_of_strongest": 8, "kinetic_energy_and_motion": "O 60%, Si 22%"}, {"frequency_cm-1": 185, "symmetry": "A1", "area_percent_of_strongest": 2, "kinetic_energy_and_motion": "Ca 57%, O 25%"}, {"frequency_cm-1": 187, "symmetry": "E", "area_percent_of_strongest": 38, "kinetic_energy_and_motion": "O 68%"}, {"frequency_cm-1": 228, "symmetry": "E", "area_percent_of_strongest": 6, "kinetic_energy_and_motion": "O 49%, Ca 44%"}, {"frequency_cm-1": 228, "symmetry": "A1", "area_percent_of_strongest": 8, "kinetic_energy_and_motion": "O 75%, Si 16%"}, {"frequency_cm-1": 234, "symmetry": "E", "area_percent_of_strongest": 8, "kinetic_energy_and_motion": "Ca 59%, O 35%"}, {"frequency_cm-1": 258, "symmetry": "A1", "area_percent_of_strongest": 8, "kinetic_energy_and_motion": "O 42%, Ca 40%"}, {"frequency_cm-1": 280, "symmetry": "A1", "area_percent_of_strongest": 42, "kinetic_energy_and_motion": "O 93%"}, {"frequency_cm-1": 301, "symmetry": "E", "area_percent_of_strongest": 3, "kinetic_energy_and_motion": "O 69%, Al 23%"}, {"frequency_cm-1": 315, "symmetry": "E", "area_percent_of_strongest": 3, "kinetic_energy_and_motion": "O 74%, Ca 18%"}, {"frequency_cm-1": 338, "symmetry": "E", "area_percent_of_strongest": 3, "kinetic_energy_and_motion": "O 65%, Al 31%"}, {"frequency_cm-1": 362, "symmetry": "E", "area_percent_of_strongest": 49, "kinetic_energy_and_motion": "O 66%, Al 30%"}, {"frequency_cm-1": 384, "symmetry": "E", "area_percent_of_strongest": "<1", "kinetic_energy_and_motion": "O 75%, Al 20%"}, {"frequency_cm-1": 459, "symmetry": "E", "area_percent_of_strongest": 6, "kinetic_energy_and_motion": "O 80%"}, {"frequency_cm-1": 472, "symmetry": "E", "area_percent_of_strongest": 11, "kinetic_energy_and_motion": "O 87%"}, {"frequency_cm-1": 478, "symmetry": "A1", "area_percent_of_strongest": 46, "kinetic_energy_and_motion": "O 52%, Al 41%"}, {"frequency_cm-1": 497, "symmetry": "E", "area_percent_of_strongest": 4, "kinetic_energy_and_motion": "O 88%"}, {"frequency_cm-1": 592, "symmetry": "A1", "area_percent_of_strongest": 100, "kinetic_energy_and_motion": "O 97%"}, {"frequency_cm-1": 593, "symmetry": "E", "area_percent_of_strongest": 2, "kinetic_energy_and_motion": "O 76%, Al 16%"}, {"frequency_cm-1": 635, "symmetry": "E", "area_percent_of_strongest": 1, "kinetic_energy_and_motion": "O 61%, Al 21%, Si 17%"}, {"frequency_cm-1": 648, "symmetry": "A1", "area_percent_of_strongest": 52, "kinetic_energy_and_motion": "O 73%"}, {"frequency_cm-1": 684, "symmetry": "E", "area_percent_of_strongest": 4, "kinetic_energy_and_motion": "O 54%, Al 27%, Si 17%"}, {"frequency_cm-1": 712, "symmetry": "E", "area_percent_of_strongest": 2, "kinetic_energy_and_motion": "O 75%, Al 24%"}, {"frequency_cm-1": 776, "symmetry": "E", "area_percent_of_strongest": 20, "kinetic_energy_and_motion": "O 68%, Al 32%"}, {"frequency_cm-1": 834, "symmetry": "A1", "area_percent_of_strongest": 69, "kinetic_energy_and_motion": "O 95%"}, {"frequency_cm-1": 905, "symmetry": "E", "area_percent_of_strongest": 1, "kinetic_energy_and_motion": "O 66%, Si 32%; stretches Si–O"}, {"frequency_cm-1": 922, "symmetry": "A1", "area_percent_of_strongest": 28, "kinetic_energy_and_motion": "O 88%; stretches Si–O"}, {"frequency_cm-1": 954, "symmetry": "E", "area_percent_of_strongest": 2, "kinetic_energy_and_motion": "O 67%, Si 33%; stretches Si–O"}, {"frequency_cm-1": 1000, "symmetry": "A1", "area_percent_of_strongest": 16, "kinetic_energy_and_motion": "O 61%, Si 38%; stretches Si–O"}], "optical_modes_by_where_symmetry_allows_them": {"Raman": "10A1", "infrared": "12A2", "Raman and infrared": "22E"}, "mean_electronic_permittivity": 3.09}, "structure": {"cell": {"a": 8.019, "c": 4.909}, "sites": [["Ca", "3e", 0.4231, 0, 0], ["Al", "3f", 0.7428, 0, 0.5], ["Ta", "1a", 0, 0, 0], ["Si", "2d", "1/3", "2/3", 0.4559], ["O", "2d", "1/3", "2/3", 0.7814], ["O", "6g", 0.0917, 0.2269, 0.7586], ["O", "6g", 0.1551, 0.6834, 0.3198]], "relaxed_in": "r²SCAN", "starting_structure": "a calculated one from the Materials Cloud three-dimensional crystals database, as copied in the data set Massive Atomic Diversity"}, "ground_state": {"method": "r²SCAN", "program": "dft", "energy_above_hull_meV_per_atom": 13, "magnetic_order": "none"}, "notes_on_the_results": {"notes": ["The line at 834 cm⁻¹ is 69% as strong as the strongest, so the calculation's error could make them change places.", "In the vibration at 592 cm⁻¹, with the largest move of an atom taken as 0.1 Å, the first-order changes of length include 0.00 to +0.06 Å for Al–O (1.76 to 1.77 Å long), +0.04 Å for Ta–O (1.98 Å long) and −0.10 to 0.00 Å for Ca–O (2.36 to 2.62 Å long, and changing most at 2.36).", "Polar modes are given at their transverse frequencies, with only the Raman area that is scattered within about 15 cm⁻¹ of those. Their longitudinal and oblique waves scatter at other frequencies, up to 1054 cm⁻¹, and are left out of the lines, the total and the shares."]}, "run_times": {"this_property": ["r²SCAN DFPT Γ-point phonons, permittivity and Born charges with their ground state (23 atoms, 36 k-points, further k-points of its own for the field's response): 43 s on 16 vCPUs (AMD EPYC).", "r²SCAN DFPT Raman tensors and χ⁽²⁾ with their ground state (23 atoms, 16 k-points, 36-point k-mesh for the density and further k-points of its own for the field's response): 75 s on 16 vCPUs (AMD EPYC).", "Together these used 31 vCPU-minutes."]}}